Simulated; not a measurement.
{"formula": "Bi3Ru3O11", "space_group": "Pn-3", "property": "optical response and colour of a metal", "method": {"name": "r²SCAN", "program": "dft", "known_error": "In our tests on 21 metals, its reflectance near 633 nm missed the measured one by 4 percentage points in the median, but by 19 to 28 in copper, TiN and AuAl₂, and in an earlier test by 38 in VN."}, "notes": ["The spectrum is that of independent particles, without local fields or spin–orbit coupling. The free electrons' damping isn't calculated, but taken as 0.1 eV. The transitions between bands are smeared by 0.1 eV, and their lifetimes, which would smooth peaks and dips, are left out.", "These are the figures of the magnetic order that is given, and can change much with that order. The plasma energy and colour can be far off if the moments are false. Its magnetic order, with its orbitals, has less symmetry than the structure, and so adds to any difference between polarisations. Domains, or warmth, would average that part out.", "The remaining notes are on the crystal's structure and ground state.", "Without a U, r²SCAN can turn an insulating oxide or halide with moments into a metal.", "The magnetic orders were compared without spin–orbit coupling, which is strong on Ru, and can change which is lowest.", "r²SCAN can give a metal moments that are too large, or that the real one lacks, and can choose the wrong order."], "caution": "Some of these results are doubtful; see the notes after them.", "structure": {"origin_choice": 2, "cell": {"a": 9.312}, "sites": [["Bi", "4b", 0, 0, 0], ["Bi", "8e", 0.3837, 0.3837, 0.3837], ["Ru", "12g", 0.113, 0.75, 0.25], ["O", "8e", 0.1475, 0.1475, 0.1475], ["O", "12f", 0.59, 0.25, 0.25], ["O", "24h", 0.0364, 0.1002, 0.7561]], "relaxed_in": "r²SCAN", "starting_structure": "a measured one from the Crystallography Open Database"}, "values": {"unscreened_plasma_energy_of_free_electrons_eV": null, "reflectance_percent": null, "colour_CIELAB": null}, "ground_state": {"method": "r²SCAN", "program": "dft", "energy_above_hull_meV_per_atom": 0, "magnetic_order": "ferrimagnetic", "kind_of_order_is_decided_in_this_method": false}, "notes_on_the_results": {"notes": ["The DFT code lacked the memory to interpolate this spectrum, and summed it over its coarse mesh of k-points alone, so its values can be far off.", "The DFT code lacked the memory to interpolate between k-points, and summed over this coarse mesh's own, so these figures can be far off. They aren't given as values.", "The free electrons' plasma energy is 0.82 eV (0.9 at 45° from b, 0.9 at 35° from a and 0.6 at 55° from a). The plasmon is given for light polarised in the direction in which the crystal conducts best. That polarisation's ε₁ first rises through zero at 6.79 eV, but with an ε₂ of 7.7 that is too damped to count as a plasmon. The lowest zero that is sharp, or has little loss, is the plasmon at 11.19 eV.", "The transitions between bands give a mean ε₂ of 17 at 0.5 eV, 13 at 1 eV, 6.6 at 2 eV, 3.9 at 3 eV and 8.1 at 5 eV. Up to 8 eV, it has local peaks of 10 at 2.2 eV and 9.7 at 5.9 eV. For light polarised in the direction in which the crystal conducts best, their ε₂ is already over 1 at 0.3 eV, the lowest energy that is looked at, so no onset is given. A clear window, in which it stays under 1 just above the plasmon, is looked for only where the plasmon lies under 5 eV.", "At 633 nm (1.96 eV) the mean ε is 9.4 + 5.7i, which carries no surface plasmon at this wavelength, so that the quality −ε₁/ε₂ counts as 0, and a flat surface reflects 30%, as a mean over polarisations.", "It reflects 23% at 450 nm, 36% at 550 nm and 29% at 650 nm, with a dip to 21% at 413 nm. In daylight that is a lightness L* of 64, with a* = −5 (red is positive and green negative) and b* = 15 (yellow is positive and blue negative), for a chroma of 16.", "An opaque piece absorbs 68% of sunlight (AM1.5G), and a free film 10 nm thick would pass 46% of daylight.", "A sphere of it in water, far smaller than the wavelength, has a cross-section for absorption, in μm² for each μm³, of 13 from 400 to 700 nm and 7.7 from 700 to 1350 nm, as means over photon energy. Between 0.5 and 5 eV its most prominent peak is at 2.56 eV, where it is 18 and ε is 3.6 + 5.8i for the polarisation that absorbs most. By 5 eV it has risen further, to 22. The sphere's plasmon needs ε₁ near −3.5 and a small ε₂.", "From 800 to 2500 nm the transitions between bands give a mean ε₂ of 13. Within that range their ε₂ is 17 at 0.5 eV, 16 at 0.75 eV, 13 at 1 eV, 11 at 1.25 eV and 7.0 at 1.5 eV.", "The order of its spins splits polarisations that the structure makes alike, so its contrast between polarisations and any hyperbolic range may owe something to that order, and aren't given as values.", "The remaining notes are on the crystal's structure and ground state.", "One compound that might be among its lowest competing phases, Bi₁₅Ru₁₆O₅₅ (from the Materials Project, space group Cm, with 172 atoms in its primitive cell), went uncalculated, so the energy above the hull may be too low.", "The magnetic order is undecided, since the lowest states are too close to rank with confidence.", "In its magnetic order, a distortion shifts atoms by up to 0.03 Å, which is averaged out in the structure that is given."]}, "run_times": {"this_property": ["r²SCAN single point with independent-particle optics (68 atoms, 108 k-points, 318 empty bands, spin-polarised): 11 min on 16 vCPUs (AMD EPYC)."]}}